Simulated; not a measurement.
{"formula": "CrNi2Ru", "space_group": "Pmmn", "property": "Bader charges", "method": {"name": "r²SCAN, with Bader's analysis of the density", "program": "our DFT code", "known_error": "In our tests on over 100 crystals, our DFT code's and VASP's mean charges of an element differed by 0.01 e in the median, and by about 0.3 e at most, in perchlorates, where our DFT code's match a calculation with all the electrons."}, "notes": ["A Bader charge is not an oxidation state: in a salt it's usually smaller, and in an alloy it also counts how the atoms share the space.", "Our own script averages the atoms' charges, and gives any maximum of the density on a bond between two like atoms of a non-metal or metalloid to those atoms.", "Electrons between the atoms, as in an electride, count as an atom's unless the density has a maximum there.", "The remaining notes are on the crystal's structure and ground state.", "r²SCAN puts the magnetic metals Cr, Fe and Co too low in energy beside many of their compounds, so one that has been made can seem unstable, most of all where that element is among its competing phases.", "r²SCAN can give a metal moments that are too large, or that the real one lacks, and can choose the wrong order."], "caution": "The crystal's structure or ground state is in some doubt; see the notes after the results.", "values": {"mean_charges_e": {"Cr": 0.86, "Ni": -0.23, "Ru": -0.39}, "mean_basin_volumes_Å3": {"Cr": 9.6, "Ni": 11.2, "Ru": 15.1}}, "structure": {"origin_choice": 2, "cell": {"a": 4.136, "b": 5.085, "c": 4.478}, "sites": [["Cr", "2a", 0.25, 0.25, 0.1636], ["Ni", "4e", 0.25, 0.498, 0.6549], ["Ru", "2b", 0.25, 0.75, 0.1641]], "relaxed_in": "r²SCAN", "starting_structure": "a calculated one from the Alexandria database"}, "ground_state": {"method": "r²SCAN", "program": "our DFT code", "energy_above_hull_meV_per_atom": 54, "magnetic_order": "antiferromagnetic"}, "notes_on_the_results": {"notes": ["The remaining notes are on the crystal's structure and ground state.", "The ground state leaves out spin–orbit coupling, which is strong on Ru, and can change or remove the moments, and with them the order and any gap."]}, "run_times": {"this_property": ["Our DFT code, r²SCAN single point with Bader charges (16 atoms, 448 k-points, spin-polarised): 57 s on 16 vCPUs (AMD EPYC)."]}}